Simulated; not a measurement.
{"formula": "Ba4PHS2", "space_group": "Imma", "property": "band gap", "method": {"name": "HSE06, without phonons or spin–orbit coupling, but for the values that name the coupling", "program": "dft", "known_error": "In our tests on 150 semiconductors to which it gave 1 to 4 eV, HSE06 missed the measured gap by 0.3 eV on average, and was up to about 1 eV too narrow in ionic ones."}, "structure": {"cell": {"a": 9.055, "b": 9.058, "c": 12.639}, "sites": [["Ba", "8h", 0, 0.0033, 0.2488], ["Ba", "8i", 0.2428, 0.25, 0.4977], ["P", "4c", 0.25, 0.25, 0.25], ["H", "4a", 0, 0, 0], ["S", "4b", 0, 0, 0.5], ["S", "4d", 0.25, 0.25, 0.75]], "relaxed_in": "r²SCAN+rVV10", "starting_structure": "a calculated one from the Alexandria database"}, "values": {"band_gap_eV": 1.36, "gap_type": "direct", "valence_top_at": "Γ", "conduction_bottom_at": "Γ", "least_direct_gap_eV": 1.36, "band_gap_with_spin_orbit_eV": 1.35}, "ground_state": {"method": "r²SCAN+rVV10", "program": "dft", "energy_above_hull_meV_per_atom": 70, "band_gap_eV": 0.89, "magnetic_order": "none"}, "notes_on_the_results": {"notes": ["The gap with spin–orbit coupling is HSE06's, less the 0.01 eV that the coupling takes from the gap in r²SCAN on this structure."]}, "run_times": {"this_property": ["HSE06 single point with band energies (16 atoms, 3×3×3 k-mesh, bands at 5 k-points): 43 s on 16 vCPUs (Intel Xeon).", "r²SCAN single point, 2 runs (16 atoms): 13 s (16 k-points) and 27 s (72 k-points) on 4 vCPUs (Intel Xeon).", "r²SCAN single point with band energies (16 atoms, 48 k-points, bands at 51 k-points): 20 s on 16 vCPUs (Intel Xeon).", "r²SCAN single point with band energies (16 atoms, 48 k-points, bands at 4 k-points): 30 s on 4 vCPUs (Intel Xeon).", "r²SCAN+SOC single point with band energies (16 atoms, 3×3×3 k-mesh, with a search for the band edges over many further k-points): 20 s on 16 vCPUs (Intel Xeon).", "Together these used 27 vCPU-minutes.", "Of these, the runs added for a study of the band edges with spin–orbit coupling (methods run: r²SCAN, r²SCAN+SOC) used 15 vCPU-minutes.", "A calculation may also rest on runs that weren't added for it."]}}